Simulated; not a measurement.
{"formula": "NaCuCo2F8", "space_group": "Cmmm", "property": "magnetic ground state among collinear orders", "method": {"name": "r²SCAN+U (U = 2.3 eV on Co)", "program": "dft", "known_error": "On oxides and halides with a U in our tests, it told rightly whether a magnet has a net moment or is an antiferromagnet in 158 of 184, missed measured ordered moments by 0.3 μB on average, and gave an order to 10 of 11 that really have none. Its competing phases and elements may have used any of our builds. Put on one zero, their energies agreed within 0.13 meV per atom in nine of ten, but about one magnetic run in fifty ended in another state."}, "notes": ["The moments are spins alone, and a site's is that within a sphere whose radius is about 0.4 of its atom's shortest bond.", "A label such as F1 counts that element's sites, in the structure's order.", "Moments that are too large can reverse the polarisation's sign, as they do in iron."], "caution": "Some of these results are doubtful; see the notes after them.", "structure": {"cell": {"a": 6.577, "b": 6.754, "c": 6.312}, "sites": [["Na", "2a", 0, 0, 0], ["Cu", "2d", 0, 0, 0.5], ["Co", "4l", 0, 0.5, 0.2519], ["F", "4i", 0, 0.3205, 0], ["F", "4j", 0, 0.3011, 0.5], ["F", "8o", 0.2008, 0, 0.2819]], "relaxed_in": "r²SCAN+U (U = 2.3 eV on Co)", "starting_structure": "a calculated one from the Alexandria database"}, "values": {"magnetic_order": "ferrimagnetic", "kind_of_order_is_decided_in_this_method": true, "net_moment_μB_per_formula_unit": 4.65, "magnetisation_T": 0.39, "site_moments_μB": {"Cu": -1.04, "Co": 2.68, "F1": 0.08, "F3": -0.05}, "spin_polarisation_at_fermi_level_percent": -43, "list_of_orders": [{"order": "the ground state's order (spins opposed in none of the Co–Co pairs at 3.10 Å, all of the Co–Cu pairs at 3.62 Å, all at 3.79 Å and none of the Cu–Cu pairs at 4.76 Å)", "energy_meV_per_magnetic_atom": -21}, {"order": "spins opposed in none of the Co–Co pairs at 3.10 Å, all of the Co–Cu pairs at 3.62 Å, none at 3.79 Å and all of the Cu–Cu pairs at 4.76 Å", "energy_meV_per_magnetic_atom": -18.8}, {"order": "spins opposed in none of the Co–Co pairs at 3.10 Å, half of the Co–Cu pairs at 3.62 Å, half at 3.79 Å and half of the Cu–Cu pairs at 4.76 Å", "energy_meV_per_magnetic_atom": -10.8}, {"order": "spins opposed in all of the Co–Co pairs at 3.10 Å, half of the Co–Cu pairs at 3.62 Å, half at 3.79 Å and half of the Cu–Cu pairs at 4.76 Å", "energy_meV_per_magnetic_atom": -8.7}, {"order": "parallel spins", "energy_meV_per_magnetic_atom": 0}]}, "ground_state": {"method": "r²SCAN+U", "program": "dft", "energy_above_hull_meV_per_atom": 30}, "notes_on_the_results": {"notes": ["By their coarse meshes of k-points, the list's energies can be several meV off.", "The polarisation is averaged over about 0.1 eV, and is negative since it favours the minority spin.", "Spins are parallel out to 3.18 Å, and opposed in all of the Co–Cu pairs at 3.64 Å and in all at 3.72 Å.", "This is the lowest state found from 15 collinear starts. The list's distances and energies, per Cu or Co atom, are from rougher runs with fewer k-points, on the structure relaxed from parallel spins. With the two compared states relaxed and with the full k-points, this state lies 30 meV per Cu or Co atom below parallel spins. The list leaves out further states, from −7.7 up.", "The electrons with a U may settle in several states, and this is the lowest that a search found in this cell.", "The ground state's Fermi level lies about 0.3 eV below a gap of about 0.4 eV, with 1 hole between them for every 12 atoms. It isn't a half-metal: the minority spin has a gap of 3.21 eV, but the Fermi level lies 0.06 eV below it.", "The crystal comes out as a metal with its U, which suits insulators: a U favours moments, and an order of charges or orbitals that would open a gap can be missed."]}}